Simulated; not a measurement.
{"material": "amorphous Si₅₈P₁₆Ti₁₅B₁₁ oxide", "nominal_atomic_percent": {"B": 3.64, "O": 66.94, "P": 5.29, "Si": 19.17, "Ti": 4.96}, "how_its_cells_were_made": "The learned potential PET-MAD-S 1.6 cooled 6 melts of about 99 atoms (starting temperature 4300 to 4500 K) at 120 K/ps, with its pressure corrected to DFT's, to 45% of their starting temperature, and then to 300 K in a few ps. VASP, in r²SCAN+rVV10 without spin, then relaxed each glass's atoms and volume at 0 K. Springs kept the hot anions from pairing. So fast a quench leaves more disorder than a real glass has, and the composition may really crystallise or unmix.", "cell": "Number 5 of 6. One cell's values scatter about the glass's.", "atoms_in_the_cell": {"B": 3, "O": 65, "P": 5, "Si": 19, "Ti": 5}, "structure": {"method": "A learned potential's quench, last relaxed in r²SCAN+rVV10 by our DFT code.", "cubic_cell_side_angstrom": 11.397, "positions_angstrom": {"B": [[4.64, 1.1, 3.85], [1.61, 2.74, 5.52], [3.88, 10.57, 5.19]], "O": [[0.63, 4.02, 0.21], [6.85, 7.84, 3.64], [10.89, 8.76, 3.38], [8.83, 9.21, 1.61], [0.55, 3.25, 6.24], [9.75, 2.78, 4.89], [5.02, 4.26, 5.26], [6.22, 6.74, 1.3], [7.97, 10.67, 7.6], [1.82, 7.33, 0.15], [1.31, 6.89, 3.3], [4.93, 1.01, 11.02], [8.28, 0.55, 4.65], [7.19, 5.02, 4.02], [7.27, 0.32, 0.04], [0.51, 10.94, 9.7], [10.77, 7.57, 0.98], [7.54, 8.25, 7.73], [1.43, 2.21, 4.27], [1.55, 9.15, 8.0], [9.03, 3.4, 8.33], [6.4, 9.03, 0.27], [10.82, 0.56, 4.04], [5.86, 1.35, 4.41], [9.74, 4.9, 6.4], [1.39, 0.39, 2.33], [5.46, 6.71, 8.44], [7.78, 4.8, 1.52], [9.49, 3.04, 0.29], [3.42, 7.72, 6.93], [4.9, 9.69, 4.92], [9.79, 0.7, 9.13], [2.69, 2.59, 0.71], [6.64, 2.73, 11.22], [3.13, 5.13, 0.12], [6.73, 10.81, 2.87], [3.65, 5.13, 7.28], [3.0, 6.61, 9.31], [1.96, 4.53, 2.42], [2.56, 5.22, 4.88], [1.25, 8.39, 5.47], [10.41, 9.85, 7.9], [2.05, 9.39, 3.16], [7.4, 3.97, 6.44], [5.79, 9.81, 8.7], [7.68, 1.94, 2.5], [6.65, 1.25, 9.13], [6.43, 6.38, 6.1], [9.99, 0.69, 6.55], [8.03, 5.74, 8.06], [0.0, 8.42, 9.98], [2.88, 2.91, 5.99], [8.14, 9.53, 9.78], [3.71, 0.33, 4.49], [4.41, 7.54, 11.25], [9.17, 6.84, 2.83], [3.27, 10.76, 1.1], [11.38, 4.85, 4.28], [0.02, 1.54, 10.94], [2.95, 10.26, 6.13], [4.76, 8.63, 2.08], [4.41, 1.55, 2.58], [0.9, 9.67, 0.79], [11.24, 2.39, 2.12], [9.9, 10.94, 11.34]], "P": [[6.39, 1.33, 10.56], [5.48, 7.98, 0.88], [8.58, 4.41, 7.4], [7.22, 9.61, 8.5], [10.7, 0.32, 10.33]], "Si": [[0.27, 9.53, 8.85], [3.54, 4.38, 5.87], [1.91, 10.34, 1.86], [3.9, 6.57, 7.97], [6.49, 4.9, 5.43], [2.32, 8.86, 6.61], [9.69, 1.16, 5.04], [9.5, 11.19, 7.77], [1.44, 5.34, 3.71], [10.7, 3.96, 5.45], [11.03, 2.8, 0.56], [9.9, 8.15, 2.23], [2.12, 4.09, 0.87], [6.84, 6.8, 7.6], [0.51, 1.4, 3.2], [0.52, 8.25, 0.11], [7.14, 0.84, 3.54], [1.0, 8.37, 3.86], [3.1, 6.62, 10.91]], "Ti": [[5.88, 9.27, 3.46], [8.03, 10.06, 0.16], [7.49, 6.24, 2.7], [7.88, 3.13, 1.11], [3.74, 1.13, 0.98]]}}, "density": {"method": "The volume that VASP's r²SCAN+rVV10 gave after the learned potential's quench.", "known_error": "It was 4% from the measured density (root mean square) in 45 oxide glasses and dense films.", "caution": "Some of these results are doubtful; see the notes after them.", "g_per_cm3": 2.24, "notes_on_the_results": {"caution": ["In this cell, 7.5% of the volume lies over 2.2 Å from any atom, where another cell of this glass has 1%. Such holes can put the density, the conductivity and the dielectric constants far under a dense film's."]}}, "thermal_conductivity": {"method": "Calculated by the harmonic theory of Allen and Feldman, in r²SCAN+rVV10 without spin, by our plane-wave PAW DFT code. That relaxed the cell's atoms again at its volume, to 0.003 eV/Å, and found its force constants by perturbation theory, at 500 eV and Γ. They were interpolated to 4×4×4 wavevectors, with the long-ranged forces of the Born charges. A mode's diffusivity sums its couplings to the others by the heat flux, and we gave that sum's delta function a Gaussian's standard deviation of 1.5 meV, which is four spacings of the lower half of the modes. The modes have Bose–Einstein statistics, and the structure is frozen at every temperature. Anharmonicity, the long free paths of sound waves, any electrons' heat and a film's interfaces are left out.", "known_error": "It usually reads low, and it failed its check on films. For about 55 bulk oxide glasses at room temperature, it gave a median 0.8 of the measured value, and 0.65 to 1.1 for eight in ten. About a quarter of those were measured as diffusivities, which we multiplied by our own heat capacities. For 19 oxide and nitride films the median was 0.8 too, but that range was 0.5 to 1.6, and it predicted the changes between one laboratory's films no better than assuming none. In–Zn and In–Ga–Zn oxides read 0.45 to 0.75, and no oxide of Hf or Zr could be checked. Other temperatures are nearly unchecked, and the cold values can be much lower still, as Si₃N₄'s was at 100 K.", "at_300_k_w_per_m_k": 0.757, "along_x_y_and_z_at_300_k_w_per_m_k": [0.823, 0.737, 0.71], "by_temperature_w_per_m_k": {"100 K": 0.402, "150 K": 0.539, "200 K": 0.634, "250 K": 0.704, "300 K": 0.757, "400 K": 0.831, "500 K": 0.879, "600 K": 0.911}}, "dielectric_response": {"method": "Perturbation theory in r²SCAN+rVV10 by our DFT code, on a shifted 2×2×2 mesh, with the ions' part from the harmonic modes at Γ. One soft mode can dominate that part in a cell.", "known_error": "These weren't themselves checked against measurements. In 356 oxide cells both constants were a median 2% above those of a method in VASP, whose static constant erred by about 25% against measured oxides. That one was 1.6 to 1.8 times too high for five of nine films with much La or Zr, and only 0.4 to 0.6 of the four highest measured constants, those of Nb₂O₅, SrTa₂O₆, LaLuO₃ and a bismuth borate.", "electronic_dielectric_constant": 2.36, "static_dielectric_constant": 4.67, "mean_born_charges_e": {"B": 2.28, "O": -1.68, "P": 3.63, "Si": 3.37, "Ti": 4.01}}, "run_times": ["r²SCAN+rVV10 relaxation, perturbation theory with a field and Allen–Feldman sums in our DFT code (97 atoms): 460 s on 16 vCPUs (AMD EPYC)."]}